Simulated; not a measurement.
{"property": "hyperfine couplings of a paramagnetic defect, as ESR and ENDOR would see them", "host": "wurtzite GaN", "formula": "GaN", "defect": "B on a site of Ga next to Zn on a site of Ga", "symbol": "B_Ga–Zn_Ga", "charge": 0, "spin_S": "1/2", "method": "Every coupling is calculated by DFT, and not measured, in the plane-wave PAW program VASP 6.6.1 (a patched build), with the tensors as in Szász, Hornos, Marsman and Gali (Phys. Rev. B 88, 075202). Each is under its method's name: the screened hybrid HSE06; DD-PBE0, an unscreened hybrid with a share of 1/ε∞ = 0.184 of exact exchange (with ε∞ from r²SCAN in our DFT code); the meta-GGA r²SCAN; or the GGA PBEsol. With less exact exchange a trapped carrier tends to spread further. The cell has 156 sites, on r²SCAN's lattice from our DFT code, with the Γ point alone, a cutoff of 405 eV and the PAW files B, Ga_d_GW, N and Zn_GW. The starting structure and the spin came from an earlier search over sites, shapes and spins, in r²SCAN and HSE06 in our DFT code. HSE06 relaxed it at that spin, aiming at forces under 0.05 eV/Å. Each method was then made self-consistent at that one structure and spin, from HSE06's orbitals. To show the one k-point's error, which is probably smaller in the hybrids, PBEsol was also run on a 2×2×2 Monkhorst–Pack mesh. The contact term includes VASP's perturbative term for the core's polarisation at B and N, which VASP finds with a GGA's potential in every method. It leaves out the frozen core's polarisation at Ga and Zn. The calculation is scalar-relativistic, with no spin–orbit coupling, and so has no g shift and no orbital term. It has no vibrations either. Nuclear spins, moments and abundances are from EasySpin's table, after Stone (IAEA INDC(NDS)-0658 and 0650). For Zn the quadrupole moment is from Stone's later table (INDC(NDS)-0833).", "lab_check": "For nuclei other than transition-metal guests' own, the method passed its check against 73 measured couplings of 45 centres: HSE06's median error in a coupling's size was 7%, with 65 within 30%. DD-PBE0's was 7%, r²SCAN's 10% and PBEsol's 19%. HSE06's median error in 16 measured quadrupole couplings' sizes was 8%, and 58 of 71 centres had the point group of their source's model. Signs weren't checked, and many of the measured values were read from abstracts or from others' tables. Another 8 measured centres have no finished calculation.", "known_error": "In tests in HSE06 on a few centres, the largest coupling of the atom with the most spin changed by up to 7% in a cell twice as large (5 centres, in SiC, AlN, Si₃N₄ and HfO₂), by up to 3% with a higher cutoff and finer grids (9 centres), and by under 1% when relaxed further (10). In the first two of those tests, weaker couplings changed by up to 11% and 6%. All of those were at the Γ point. For five more centres in smaller cells of InGaZnO₄, In₂O₃ and ZnO, three of them at a mean-value point, the higher cutoff and finer grids changed none by over 4%. In narrower gaps the spin reaches further, and the errors are larger: for Se⁺ in Si, in PBEsol, 512 sites on a mesh changed the nearest Si's coupling by about 20%, and a weaker one by over a factor of two. Each PAW file was tested on a few small radicals or free ions, against all-electron X2C in PySCF in the same functional, with the coupling's operator by our own code. Each isotope below has VASP's error in a for the worst test with s-like spin, and for the worst with pure p or d spin, whose a comes from polarisation alone, where there was such a test. Those errors are percentages of the all-electron HSE06 value, and a positive one lies on the side away from zero. With p or d spin, much of r²SCAN's and PBEsol's difference from HSE06 in a is this error in the core's treatment, so b and the atoms' spins compare the functionals more fairly. The field gradients weren't tested in that way. Quadrupole couplings of B, Zn, Ga, Ge and In may be somewhat off. Searching 61 defects again, with three times the random moves, found a lower state at 7 of their 183 stable charges (4%).", "definitions": "Couplings are for H = S·A·I, with the state's whole spin S, and include the sign of the isotope's magnetic moment. The isotropic part a is the contact term. The axial part b is half of the dipolar principal value of largest size, so an axial tensor has a + 2b along its axis and a − b across it. At g = 2, 28.0 MHz splits a line by 1 mT. Vzz is the electric field gradient's principal value of largest size, and η is |Vxx − Vyy|/|Vzz|. In the methods other than HSE06, b and Vzz are from the principal values whose axes lie nearest to HSE06's. An atom's spin is the net spin, in electrons, of all the space that is nearer to it than to any other atom, so a vacancy's is shared among its neighbours. The parts by angular momentum are those within its PAW sphere, which misses much of a diffuse orbital and can take in some of a neighbour's. Places are in Å from the defect's middle. They and the axes are in the Cartesian frame of the primitive cell below. A small v is a vacancy.", "structure_in_HSE06": {"in_words": "One B lies 0.54 Å from a 4-fold site of Ga, with 3 N at 1.49 to 1.55 Å. One Zn lies on a 4-fold site of Ga, with 4 N at 2.01 to 2.14 Å. Those two atoms are 3.18 Å apart.", "atoms_as_element_x_y_z_spin": ["B -1.01 -1.22 0.07 0.00", "Zn 1.01 1.22 -0.07 0.00", "N -0.69 0.06 -0.62 0.02", "N -1.97 -2.22 -0.60 0.01", "N -0.66 -1.41 1.56 0.01", "N 1.03 1.30 1.94 0.00", "N 2.69 0.35 -0.76 0.00", "N 1.03 3.15 -0.75 0.00", "N 1.28 -2.52 -0.83 0.83"]}, "spin_on_all_atoms_by_element": {"HSE06": {"B": 0.0, "Ga": -0.01, "N": 1.01, "Zn": 0.0}, "DD-PBE0": {"B": 0.0, "Ga": -0.01, "N": 1.01, "Zn": 0.0}, "r²SCAN": {"B": 0.0, "Ga": -0.02, "N": 1.02, "Zn": 0.0}, "PBEsol": {"B": 0.0, "Ga": 0.0, "N": 0.99, "Zn": 0.0}, "PBEsol on the mesh": {"B": 0.0, "Ga": 0.01, "N": 0.99, "Zn": 0.0}}, "isotopes": {"¹¹B": {"I": "3/2", "γ/2π_MHz/T": 13.663, "Q_barn": 0.04059, "natural_abundance_percent": 80.1, "tests_on_radicals": {"with s-like spin": {"all_electron_a_in_HSE06_MHz": 375, "VASP's_error_percent": {"HSE06": 1, "r²SCAN": 2, "PBEsol": 4}}, "with pure p spin": {"all_electron_a_in_HSE06_MHz": -22.0, "VASP's_error_percent": {"HSE06": 99, "r²SCAN": -81, "PBEsol": 5}}, "VASP's_error_in_b_in_HSE06_percent": 2}}, "⁶⁷Zn": {"I": "5/2", "γ/2π_MHz/T": 2.669, "Q_barn": 0.122, "natural_abundance_percent": 4.1, "tests_on_radicals": {"with s-like spin": {"all_electron_a_in_HSE06_MHz": 577, "VASP's_error_percent": {"HSE06": -2, "r²SCAN": -1, "PBEsol": 0}}, "VASP's_error_in_b_in_HSE06_percent": 3}}, "¹⁴N": {"I": "1", "γ/2π_MHz/T": 3.078, "Q_barn": 0.02044, "natural_abundance_percent": 99.632, "tests_on_radicals": {"with s-like spin": {"all_electron_a_in_HSE06_MHz": 127, "VASP's_error_percent": {"HSE06": 2, "r²SCAN": 13, "PBEsol": 5}}, "with pure p spin": {"all_electron_a_in_HSE06_MHz": 26.2, "VASP's_error_percent": {"HSE06": 6, "r²SCAN": 67, "PBEsol": 22}}, "VASP's_error_in_b_in_HSE06_percent": 3}}, "⁶⁹Ga": {"I": "3/2", "γ/2π_MHz/T": 10.248, "Q_barn": 0.171, "natural_abundance_percent": 60.108, "tests_on_radicals": {"with s-like spin": {"all_electron_a_in_HSE06_MHz": 1783, "VASP's_error_percent": {"HSE06": -1, "r²SCAN": -3, "PBEsol": 0}}, "with pure p spin": {"all_electron_a_in_HSE06_MHz": -310, "VASP's_error_percent": {"HSE06": 22, "r²SCAN": 31, "PBEsol": 5}}, "VASP's_error_in_b_in_HSE06_percent": -2}}}, "about_the_shells": "No symmetry was imposed on the runs. The approximate point group has those of the crystal's operations that keep the nearby atoms within 0.07 Å (0.2 Å in a flexible network, if its bonds match), and the main spins and their couplings within 15%, in HSE06 or on a mesh if one was run. Spins and tensors are averaged over it, since the supercell and its k-point often have less symmetry than the defect. Where they split like nuclei by more than that, the group found is too low. A shell is the nuclei of one element that lie about as far from the defect's middle and whose principal values match within about 5% of the largest, by symmetry or by chance. Its values are their mean, and its place, neighbours and axis are those of one of them. Only the defect's own atoms, those with the most spin and the most strongly coupled are given, and none that lies nearly as close to the defect's image in the next cell. The values are for one frozen structure, whose spin can be gathered on fewer atoms than ESR finds. A real centre that hops or tunnels between like distortions shows their average, and one on another of the host's sites may differ.", "approximate_point_group": "C1", "shells": [{"nucleus": "¹¹B", "count": 1, "role": "the defect's own", "place_Å": "-1.01 -1.22 0.07", "from_the_nearest_atom_with_the_most_spin_Å": 2.78, "neighbours": "3 N at 1.49 to 1.55 Å", "spin_on_each_atom": {"HSE06": -0.001, "DD-PBE0": -0.001, "r²SCAN": -0.004, "PBEsol": 0.0, "PBEsol on the mesh": 0.001}, "spin_in_its_sphere_in_HSE06": {"p": -0.005}, "isotropic_a_MHz": {"HSE06": -0.87, "DD-PBE0": -0.67, "r²SCAN": -1.23, "PBEsol": 0.4, "PBEsol on the mesh": 0.29}, "core's_part_of_a_in_HSE06_MHz": 0.86, "axial_b_MHz": {"HSE06": 0.64, "DD-PBE0": 0.58, "r²SCAN": 0.43, "PBEsol": 0.4, "PBEsol on the mesh": 0.47}, "principal_values_in_HSE06_MHz": [-1.55, -1.47, 0.41], "axis_of_b_in_HSE06": "0.82 -0.47 -0.31", "quadrupole_coupling_eQVzz/h_MHz": {"HSE06": 3.62, "DD-PBE0": 3.56, "r²SCAN": 3.57, "PBEsol": 3.32, "PBEsol on the mesh": 3.33}, "η_in_HSE06": 0.19}, {"nucleus": "⁶⁷Zn", "count": 1, "role": "the defect's own", "place_Å": "1.01 1.22 -0.07", "from_the_nearest_atom_with_the_most_spin_Å": 3.83, "neighbours": "4 N at 2.01 to 2.14 Å", "spin_on_each_atom": {"HSE06": 0.0, "DD-PBE0": 0.0, "r²SCAN": 0.0, "PBEsol": 0.004, "PBEsol on the mesh": 0.003}, "isotropic_a_MHz": {"HSE06": -0.34, "DD-PBE0": -0.49, "r²SCAN": -0.84, "PBEsol": -2.17, "PBEsol on the mesh": -1.71}, "axial_b_MHz": {"HSE06": 0.08, "DD-PBE0": 0.08, "r²SCAN": 0.13, "PBEsol": 0.56, "PBEsol on the mesh": 0.28}, "principal_values_in_HSE06_MHz": [-0.46, -0.38, -0.18], "axis_of_b_in_HSE06": "-0.17 0.95 0.26", "quadrupole_coupling_eQVzz/h_MHz": {"HSE06": 10.0, "DD-PBE0": 10.0, "r²SCAN": 9.83, "PBEsol": 9.37, "PBEsol on the mesh": 9.5}, "η_in_HSE06": 0.59}, {"nucleus": "¹⁴N", "count": 1, "role": "the one with the most spin in HSE06", "place_Å": "1.28 -2.52 -0.83", "neighbours": "3 Ga at 1.93 to 1.94 Å", "spin_on_each_atom": {"HSE06": 0.83, "DD-PBE0": 0.804, "r²SCAN": 0.779, "PBEsol": 0.601, "PBEsol on the mesh": 0.635}, "spin_in_its_sphere_in_HSE06": {"s": 0.022, "p": 0.53}, "isotropic_a_MHz": {"HSE06": 31.8, "DD-PBE0": 28.8, "r²SCAN": 54.7, "PBEsol": 18.9, "PBEsol on the mesh": 19.7}, "core's_part_of_a_in_HSE06_MHz": -38.5, "axial_b_MHz": {"HSE06": 37.8, "DD-PBE0": 36.9, "r²SCAN": 36.2, "PBEsol": 27.3, "PBEsol on the mesh": 28.8}, "principal_values_in_HSE06_MHz": [107, -6.1, -6.02], "axis_of_b_in_HSE06": "0.82 -0.48 -0.31", "quadrupole_coupling_eQVzz/h_MHz": {"HSE06": 4.54, "DD-PBE0": 4.35, "r²SCAN": 4.08, "PBEsol": 2.64, "PBEsol on the mesh": 2.94}, "η_in_HSE06": 0.05}, {"nucleus": "⁶⁹Ga", "count": 1, "place_Å": "1.05 -4.28 -0.09", "from_the_nearest_atom_with_the_most_spin_Å": 1.93, "neighbours": "4 N at 1.92 to 1.94 Å", "spin_on_each_atom": {"HSE06": -0.004, "DD-PBE0": -0.004, "r²SCAN": -0.006, "PBEsol": -0.001, "PBEsol on the mesh": -0.001}, "spin_in_its_sphere_in_HSE06": {"s": -0.006, "p": -0.011, "d": 0.01}, "isotropic_a_MHz": {"HSE06": -105, "DD-PBE0": -101, "r²SCAN": -108, "PBEsol": -82.1, "PBEsol on the mesh": -84.0}, "axial_b_MHz": {"HSE06": -0.94, "DD-PBE0": -1.15, "r²SCAN": -0.82, "PBEsol": -1.81, "PBEsol on the mesh": -1.83}, "principal_values_in_HSE06_MHz": [-107, -104, -104], "axis_of_b_in_HSE06": "0.49 0.23 0.84", "quadrupole_coupling_eQVzz/h_MHz": {"HSE06": 10.9, "DD-PBE0": 10.7, "r²SCAN": 10.2, "PBEsol": 9.22, "PBEsol on the mesh": 9.49}, "η_in_HSE06": 0.59}, {"nucleus": "⁶⁹Ga", "count": 1, "place_Å": "1.07 -2.39 -2.76", "from_the_nearest_atom_with_the_most_spin_Å": 1.94, "neighbours": "4 N at 1.92 to 1.94 Å", "spin_on_each_atom": {"HSE06": -0.003, "DD-PBE0": -0.002, "r²SCAN": -0.004, "PBEsol": 0.001, "PBEsol on the mesh": 0.001}, "spin_in_its_sphere_in_HSE06": {"s": -0.005, "p": -0.01, "d": 0.01}, "isotropic_a_MHz": {"HSE06": -95.0, "DD-PBE0": -91.6, "r²SCAN": -99.0, "PBEsol": -74.9, "PBEsol on the mesh": -77.0}, "axial_b_MHz": {"HSE06": 3.2, "DD-PBE0": 3.17, "r²SCAN": 3.03, "PBEsol": 3.06, "PBEsol on the mesh": 3.13}, "principal_values_in_HSE06_MHz": [-100, -96.4, -88.6], "axis_of_b_in_HSE06": "0.70 -0.40 0.59", "quadrupole_coupling_eQVzz/h_MHz": {"HSE06": 12.5, "DD-PBE0": 12.0, "r²SCAN": 11.1, "PBEsol": 8.65, "PBEsol on the mesh": 9.25}, "η_in_HSE06": 0.19}, {"nucleus": "⁶⁹Ga", "count": 1, "place_Å": "2.70 -1.42 -0.09", "from_the_nearest_atom_with_the_most_spin_Å": 1.94, "neighbours": "4 N at 1.89 to 1.95 Å", "spin_on_each_atom": {"HSE06": -0.005, "DD-PBE0": -0.004, "r²SCAN": -0.006, "PBEsol": -0.001, "PBEsol on the mesh": -0.001}, "spin_in_its_sphere_in_HSE06": {"s": -0.005, "p": -0.011, "d": 0.009}, "isotropic_a_MHz": {"HSE06": -95.7, "DD-PBE0": -92.6, "r²SCAN": -99.6, "PBEsol": -78.7, "PBEsol on the mesh": -80.2}, "axial_b_MHz": {"HSE06": 0.7, "DD-PBE0": 1.04, "r²SCAN": 1.51, "PBEsol": 2.8, "PBEsol on the mesh": 2.58}, "principal_values_in_HSE06_MHz": [-97.0, -95.9, -94.3], "axis_of_b_in_HSE06": "0.86 -0.41 -0.29", "quadrupole_coupling_eQVzz/h_MHz": {"HSE06": -19.3, "DD-PBE0": -19.1, "r²SCAN": -18.5, "PBEsol": -17.4, "PBEsol on the mesh": -17.7}, "η_in_HSE06": 0.84}, {"nucleus": "⁶⁹Ga", "count": 1, "place_Å": "4.24 -4.23 -0.10", "from_the_nearest_atom_with_the_most_spin_Å": 3.5, "neighbours": "4 N at 1.94 to 1.96 Å", "spin_on_each_atom": {"HSE06": -0.002, "DD-PBE0": -0.002, "r²SCAN": -0.002, "PBEsol": -0.001, "PBEsol on the mesh": -0.001}, "spin_in_its_sphere_in_HSE06": {"s": -0.001, "p": -0.001}, "isotropic_a_MHz": {"HSE06": -9.71, "DD-PBE0": -10.5, "r²SCAN": -13.6, "PBEsol": -16.5, "PBEsol on the mesh": -15.8}, "axial_b_MHz": {"HSE06": 0.48, "DD-PBE0": 0.48, "r²SCAN": 0.53, "PBEsol": 0.55, "PBEsol on the mesh": 0.54}, "principal_values_in_HSE06_MHz": [-10.3, -10.0, -8.76], "axis_of_b_in_HSE06": "0.86 -0.47 0.19", "quadrupole_coupling_eQVzz/h_MHz": {"HSE06": 3.72, "DD-PBE0": 3.65, "r²SCAN": 3.59, "PBEsol": 3.21, "PBEsol on the mesh": 3.29}, "η_in_HSE06": 0.68}, {"nucleus": "¹⁴N", "count": 1, "place_Å": "4.26 -2.40 -0.74", "from_the_nearest_atom_with_the_most_spin_Å": 2.98, "neighbours": "4 Ga at 1.94 to 1.96 Å", "spin_on_each_atom": {"HSE06": 0.043, "DD-PBE0": 0.048, "r²SCAN": 0.052, "PBEsol": 0.065, "PBEsol on the mesh": 0.064}, "spin_in_its_sphere_in_HSE06": {"s": 0.002, "p": 0.032}, "isotropic_a_MHz": {"HSE06": 4.82, "DD-PBE0": 4.58, "r²SCAN": 6.03, "PBEsol": 4.38, "PBEsol on the mesh": 4.16}, "core's_part_of_a_in_HSE06_MHz": -2.37, "axial_b_MHz": {"HSE06": 2.47, "DD-PBE0": 2.68, "r²SCAN": 2.94, "PBEsol": 3.41, "PBEsol on the mesh": 3.33}, "principal_values_in_HSE06_MHz": [9.76, 2.35, 2.34], "axis_of_b_in_HSE06": "0.99 -0.15 -0.05", "quadrupole_coupling_eQVzz/h_MHz": {"HSE06": -0.12, "DD-PBE0": -0.13, "r²SCAN": -0.14, "PBEsol": -0.19, "PBEsol on the mesh": -0.16}, "η_in_HSE06": 0.33}], "agreement_between_methods": {"about": "Each is against HSE06. The overlap is 1 − Σ|s − s′|/Σ(|s| + |s′|) over all atoms, and is 1 where their spins are the same. The counts and the mean are over the shells above that have a principal value of 5 MHz or more in HSE06, and the mean is of the changes' sizes, in the principal value whose axis lies nearest to that of HSE06's largest.", "DD-PBE0": {"overlap_of_the_atoms'_spins": 0.97, "shells_with_the_same_sign_of_a": "6 of 6", "same_strongest_shell": false, "mean_change_in_the_largest_principal_value_percent": 4}, "r²SCAN": {"overlap_of_the_atoms'_spins": 0.94, "shells_with_the_same_sign_of_a": "6 of 6", "same_strongest_shell": true, "mean_change_in_the_largest_principal_value_percent": 15}, "PBEsol": {"overlap_of_the_atoms'_spins": 0.78, "shells_with_the_same_sign_of_a": "6 of 6", "same_strongest_shell": false, "mean_change_in_the_largest_principal_value_percent": 27}}, "host_crystal": {"space_group": "P6_3mc", "primitive_cell_Å": ["3.1839 0.0000 0.0000", "-1.5920 2.7574 0.0000", "0.0000 0.0000 5.1846"], "supercell_matrix": [[3, -1, 1], [-2, -3, 2], [1, -2, -2]], "nearest_image_Å": 12.6}, "run_times": ["a rough start in PBEsol or PBEsol+U, an HSE06 relaxation, and the couplings in HSE06 and then in the three other methods, and in PBEsol on a mesh, in VASP (156 atoms): 6,268 s on 32 vCPUs (AMD EPYC)."]}